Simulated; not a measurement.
{"formula": "Cs3Mg2CdF9", "space_group": "P-3m1", "property": "refractive index and optical absorption", "method": {"name": "r²SCAN by independent particles, moved to HSE06's gap, without excitons, local fields, phonons or spin–orbit coupling", "program": "dft", "known_error": "In our tests on 54 crystals with direct gaps over 1.2 eV, it missed the refractive index measured below the gap by 3% on average, while Abbe numbers were about a quarter too high, and absorption near the edge was often only half the measured."}, "notes": ["The onsets rest on HSE06's gap, which is too narrow in such halides, and leave out excitons, which lower a real edge and so take back part of that error. In our tests on five, that gap lay from 1.5 eV under the measured edge of absorption to 0.3 above it.", "The remaining notes are on the crystal's structure and ground state.", "The gap of a halide in r²SCAN is typically 25 to 35% too narrow, by our tests."], "caution": "Some of these results are doubtful; see the notes after them.", "values": {"refractive_index_at_long_wavelengths": 1.55, "electronic_permittivity": 2.4, "refractive_index_at_589_nm": 1.56, "birefringence_at_long_wavelengths": 0.0, "birefringence_at_589_nm": 0.0, "abbe_number": 88, "onset_of_direct_absorption_at_1_per_μm_eV": 7.47, "onset_above_band_gap_eV": 0.07, "onset_of_direct_absorption_at_10_per_μm_eV": 7.94, "direct_absorption_at_589_nm_per_μm": 0, "efficiency_of_an_ideal_solar_cell_0.5_μm_thick_by_direct_absorption_percent": 0.0}, "structure": {"cell": {"a": 6.039, "c": 7.413}, "sites": [["Cs", "1a", 0, 0, 0], ["Cs", "2d", "1/3", "2/3", 0.3355], ["Mg", "2d", "1/3", "2/3", 0.8442], ["Cd", "1b", 0, 0, 0.5], ["F", "3e", 0.5, 0, 0], ["F", "6i", 0.176, 0.824, 0.6806]], "relaxed_in": "r²SCAN", "starting_structure": "a calculated one from the Alexandria database"}, "ground_state": {"method": "r²SCAN", "program": "dft", "energy_above_hull_meV_per_atom": 26, "magnetic_order": "none"}, "notes_on_the_results": {"notes": ["Every transition is moved up by 1.31 eV, which makes the least direct gap 7.46 eV, as in HSE06. The band gap in HSE06 is 7.40 eV, and without phonons nothing is absorbed between the two.", "The transition across r²SCAN's least direct gap, at Γ, is allowed: its Kane energy 2|p|²/m is 4.12 eV, as a mean over polarisations (3.9 across c and 4.6 along c). That is summed over the 3 transitions within about 0.03 eV of the lowest.", "The polarisations' onsets lie close together: their spread, from where one reaches 1 per μm to where all do, is 0.01 eV.", "Up to 14 eV, the mean ε₂, smoothed by 0.1 eV, has peaks of 0.58 at 8.4 eV, 0.58 at 10.1 eV and 3.0 at 12.1 eV.", "Spin–orbit coupling, which is left out, narrows the band gap by 0.08 eV, and may move the onsets by as much."]}, "run_times": {"this_property": ["HSE06 single point with band energies (15 atoms, 18 k-points, bands at 4 k-points): 13 s on 16 vCPUs (Intel Xeon).", "r²SCAN single point with independent-particle optics (15 atoms, 100 k-points, 118 bands, k·p interpolation between the k-points): 36 s on 4 vCPUs (Intel Xeon).", "r²SCAN single point with independent-particle optics (15 atoms, 100 k-points, 1 k-point for the optics, 34 empty bands): 19 s on 4 vCPUs (Intel Xeon).", "Together these used 7.1 vCPU-minutes."]}}